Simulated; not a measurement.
{"formula": "HfNb2Si2", "space_group": "P4/mbm", "property": "relaxed structure and formation energy", "method": {"name": "r²SCAN", "program": "dft", "known_error": "On alloys and other crystals with few anions or none in our tests, it missed measured formation enthalpies by 0.05 eV per atom and volumes by 1.5% on average. Its competing phases and elements may have used any of our builds. Put on one zero, their energies agreed within 0.13 meV per atom in nine of ten, but about one magnetic run in fifty ended in another state."}, "notes": ["A learned potential took the relaxation's first steps, and DFT finished it. No distortion of lower symmetry was looked for, except any that an order of spins or orbitals brings, so the crystal may be unstable against one.", "The values with spin–orbit coupling rest on a further run, with no atom moved. All the others leave it out.", "The hull is built from a list of measured and predicted phases of these elements, in the same method. Most of those were relaxed by a learned potential and then loosely by DFT, which in a few left the potential's cell as it was.", "In our tests the cohesive energies of 22 transition metals missed by 0.4 eV per atom on average, and a compound carries its elements' errors in proportion.", "The states at the Fermi level are averaged over about 0.1 eV.", "The formation energy is relative to hcp Hf, bcc Nb and diamond Si.", "Our list of phases has no other structure of this formula, so none was compared."], "structure": {"cell": {"a": 6.849, "c": 3.497}, "sites": [["Hf", "2a", 0, 0, 0], ["Nb", "4h", 0.1712, 0.6712, 0.5], ["Si", "4g", 0.3753, 0.8753, 0]], "relaxed_in": "r²SCAN", "before_relaxation": {"source": "a calculated one from the Open Quantum Materials Database", "space_group": "P4/mbm", "cell": {"a": 6.878, "c": 3.501}, "sites": [["Hf", "2a", 0, 0, 0], ["Nb", "4h", 0.1711, 0.6711, 0.5], ["Si", "4g", 0.3749, 0.8749, 0]]}}, "values": {"formation_energy_eV_per_atom": -0.803, "energy_above_hull_meV_per_atom": 10, "cohesive_energy_eV_per_atom": 6.52, "band_gap_eV": 0.0, "states_at_fermi_level_per_eV_per_atom": 0.21, "unenhanced_sommerfeld_coefficient_mJ_per_K2_per_mol_of_atoms": 0.49, "density_g_per_cm3": 8.51, "volume_Å3_per_atom": 16.4, "magnetic_order": "none", "formation_energy_with_spin_orbit_eV_per_atom": -0.806, "band_gap_with_spin_orbit_eV": 0.0, "states_at_fermi_level_with_spin_orbit_per_eV_per_atom": 0.21, "dimensions_of_bonding": 3, "is_polar": false, "nearest_neighbours_Å": {"Si–Si": 2.42, "Nb–Si": 2.64, "Hf–Si": 2.71}, "neighbours": {"Hf": "4 Si at 2.71 Å, 8 Nb at 3.08 Å and 2 Hf at 3.50 Å", "Nb": "6 Si (2 at 2.64 and 4 at 2.70 Å), 4 Hf at 3.08 Å and 1 Nb at 3.32 Å", "Si": "1 Si at 2.42 Å, 6 Nb (2 at 2.64 and 4 at 2.70 Å) and 2 Hf at 2.71 Å"}, "lowest_mixture_of_other_formulas": [{"formula": "Nb5Si3", "space_group": "I4/mcm", "share_of_atoms": 0.4, "formation_energy_eV_per_atom": -0.738, "structure_is_from": "the Materials Project"}, {"formula": "Hf2NbSi2", "space_group": "P4/mbm", "share_of_atoms": 0.375, "formation_energy_eV_per_atom": -0.863, "structure_is_from": "OQMD"}, {"formula": "Hf2Nb3Si4", "space_group": "P2_1/c", "share_of_atoms": 0.225, "formation_energy_eV_per_atom": -0.863, "structure_is_from": "Alexandria"}], "energy_above_that_mixture_meV_per_atom": 10}, "notes_on_the_results": {"notes": ["The relaxed crystal is itself among the listed phases, one from OQMD.", "No lower state came from starting with parallel spins.", "Its electrons could fill whole bands, but these overlap the next by at least 0.78 eV."]}, "run_times": {"relaxation_and_ground_state": ["The learned potential PET-MAD, first guess at the structure, which DFT may not use (10 atoms): 11 s on 4 vCPUs (AMD EPYC).", "r²SCAN single point, 5 runs (10 atoms): from 10 s (72 k-points, spin-polarised) to 20 s (192 k-points, spin-polarised, light settings) on 4 vCPUs (AMD EPYC), summing to 75 s.", "r²SCAN relaxation (10 atoms, 224 k-points, 5 steps): 17 s on 4 vCPUs (AMD EPYC).", "r²SCAN single point with band energies (10 atoms, 256 k-points, bands at 148 k-points): 9 s on 16 vCPUs (AMD EPYC).", "r²SCAN single point with density of states (10 atoms, 108 k-points, 864-point k-mesh for the density of states): 17 s on 4 vCPUs (AMD EPYC).", "r²SCAN+SOC single point with density of states (10 atoms, 108 k-points, 864-point k-mesh for the density of states): 22 s on 16 vCPUs (AMD EPYC).", "Together these used 16 vCPU-minutes."]}}